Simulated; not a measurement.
{"formula": "BaCu3Ga2", "space_group": "C2/m", "property": "plasma frequency and Fermi velocity", "method": {"name": "r²SCAN", "program": "The DFT code and BoltzTraP2 26.3.1", "known_error": "In our tests on 28 metals, its plasma frequencies missed the measured ones by 13% in the median and were mostly too high, most of all in the magnets Fe and FeSn, at 1.7 and 2.6 times the measured."}, "notes": ["BoltzTraP2 interpolated the bands from 1938 irreducible k-points. The sums over the Fermi surface are at 300 K, without spin–orbit coupling. The plasma frequency is Drude's, unscreened. All electrons are taken to have one mean free path λ, which isn't calculated. Correlations that make electrons heavier are left out."], "values": {"plasma_frequency_eV": 3.94, "rms_fermi_velocity_1e5_m_per_s": 4.94, "resistivity_times_mean_free_path_1e-16_ohm_m2": 17.4, "lowest_plasma_frequency_eV": 2.39, "highest_plasma_frequency_eV": 4.63, "resistivity_times_mean_free_path_along_best_axis_1e-16_ohm_m2": 13.3, "resistivity_times_mean_free_path_along_worst_axis_1e-16_ohm_m2": 34.9}, "structure": {"cell": {"a": 15.927, "b": 4.24, "c": 7.91, "beta": 115.86}, "sites": [["Ba", "4i", 0.1493, 0, 0.0953], ["Cu", "4i", 0.0151, 0, 0.6621], ["Cu", "4i", 0.3003, 0, 0.5344], ["Cu", "4i", 0.4114, 0, 0.3799], ["Ga", "4i", 0.1588, 0, 0.5872], ["Ga", "4i", 0.4714, 0, 0.7531]], "relaxed_in": "r²SCAN", "starting_structure": "a calculated one from the Alexandria database"}, "ground_state": {"method": "r²SCAN", "program": "dft", "energy_above_hull_meV_per_atom": 65, "magnetic_order": "none"}, "notes_on_the_results": {"notes": ["The plasma frequency is 4.63 eV along b, 4.41 at 5° from a and 2.39 at 5° from the normal to the ab plane, with a root mean square of 3.94. On their own k-mesh, these sums have 0.49 states per eV and atom at the Fermi level.", "The resistivity times λ is 13.3 × 10⁻¹⁶ Ω m² along b, 14.5 at 5° from a and 34.9 at 5° from the normal to the ab plane, with a harmonic mean of 17.4.", "The remaining notes are on the crystal's structure and ground state.", "Another structure of this formula, one from Alexandria in space group Cmcm, lies 24 meV per atom below the crystal."]}, "run_times": {"this_property": ["r²SCAN single point with band energies, 8 runs (12 atoms, 200 k-points): from 33 s (bands at 257 k-points) to 74 s (bands at 320 k-points) on 16 vCPUs (Intel Xeon), summing to 7.6 min.", "BoltzTraP2, band interpolation and Boltzmann transport, 4 runs (12 atoms, 6 bands): from 2 s (112 irreducible k-points) to 15 s (1,938 irreducible k-points) on 4 vCPUs (AMD EPYC), summing to 25 s.", "Together these used 2.1 vCPU-hours."]}}